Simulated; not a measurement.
{"formula": "Ti2IrIn", "space_group": "P4/mmm", "property": "Mössbauer parameters", "of": {"nucleus": "193Ir"}, "method": {"name": "r²SCAN", "program": "dft", "known_error": "These runs use the DFT code's usual PAW data, as the ground state did."}, "notes": ["The hyperfine field rests on the calculated magnetic order, leaves out its orbital and dipolar parts, which can be as large, and isn't given as a value. It has hardly been tested at this nucleus, and may be several times off.", "Spin–orbit coupling is left out, which can move the gradients at and beside Ir and In. In our tests it moved some heavy elements' by next to nothing, and Bi's in Bi₂Se₃ by over half.", "The gradients are those of the magnetic state, whose order, uneven filling of the orbitals or slight distortion can give a site a gradient or an asymmetry that the structure's symmetry forbids.", "The remaining notes are on the crystal's structure and ground state.", "r²SCAN can give a metal moments that are too large, or that the real one lacks, and can choose the wrong order."], "values": {"sites": {"Ir": {"isomer_shift_mm_per_s": 1.41, "quadrupole_splitting_mm_per_s": -0.72, "Vzz_1e21_V_per_m2": -4.68, "asymmetry": 0, "Vzz_axis": "along c", "contact_hyperfine_field_T": null}}}, "structure": {"cell": {"a": 2.916, "c": 8.041}, "sites": [["Ti", "2g", 0, 0, 0.2143], ["Ir", "1c", 0.5, 0.5, 0], ["In", "1d", 0.5, 0.5, 0.5]], "relaxed_in": "r²SCAN", "starting_structure": "a calculated one from the Alexandria database"}, "ground_state": {"method": "r²SCAN", "program": "dft", "energy_above_hull_meV_per_atom": 25, "magnetic_order": "antiferromagnetic"}, "notes_on_the_results": {"notes": ["The parameters are for atoms at rest. Velocities are for the γ ray of 73 keV. The splitting has the sign of eQVzz, for the ground level's tabulated quadrupole moment Q of +751 mb (Stone, IAEA, INDC(NDS)-0833, 2021).", "At Ir the calculation gives a contact hyperfine field of zero.", "By Löwdin's projections in the DFT code, Ir's d orbitals hold 7.95 electrons, and dxy + dx²−y² − (dxz + dyz)/2 − dz² is −0.03, with z along the axis of Vzz. These counts move charge from anions to cations, so they compare only between sites with like neighbours, and to about 0.03 electron. A positive imbalance makes Vzz more positive, but uneven p orbitals, which aren't counted, often outweigh it.", "The isomer shift is against Ir metal, from the density at the nucleus by a straight line that is fitted to the measured shifts of 7 sites. So few sites make the known error itself unsure, and five of them are complex ions, which we calculated in salts of our own choice."]}, "run_times": {"this_property": ["r²SCAN single point with electric field gradients (4 atoms, 14,580 k-points, spin-polarised): 68 s on 16 vCPUs (Intel Xeon).", "r²SCAN single point with electric field gradients on a coarser k-mesh as a check (4 atoms, 5,488 k-points, spin-polarised): 2.0 min on 4 vCPUs (Intel Xeon).", "r²SCAN single point (4 atoms, 3,072 k-points, spin-polarised): 2.0 min on 4 vCPUs (AMD EPYC).", "Together these used 34 vCPU-minutes."]}}